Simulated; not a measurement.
{"formula": "La5In2Sn2", "space_group": "Cmce", "property": "Mössbauer parameters", "of": {"nucleus": "119Sn"}, "method": {"name": "r²SCAN", "program": "dft", "known_error": "In our tests its isomer shifts missed 27 measured ones by 0.12 mm/s on average, and its splittings were typically a quarter off, and too large for tin(II)."}, "notes": ["The parameters are for atoms at rest. Velocities are for the γ ray of 23.87 keV. The splitting has the sign of eQVzz, for the excited level's tabulated quadrupole moment Q of −132 mb (Stone, IAEA, INDC(NDS)-0833, 2021).", "The hyperfine field rests on the calculated magnetic order, leaves out its orbital and dipolar parts, and isn't given as a value. At Sb in Pd₂MnSb it was 15% too large (Phys. Rev. C 13, OSTI 7362589).", "The isomer shift is against CaSnO₃ or SnO₂, from the density at the nucleus by a straight line that is fitted to the measured shifts of 27 sites. How well it ranks similar crystals hasn't been tested.", "Spin–orbit coupling is left out, which can move the gradients at and beside In and Sn. In our tests it moved some heavy elements' by next to nothing, and Bi's in Bi₂Se₃ by over half.", "The gradients are those of the magnetic state, whose order, uneven filling of the orbitals or slight distortion can give a site a gradient or an asymmetry that the structure's symmetry forbids.", "The remaining notes are on the crystal's structure and ground state.", "r²SCAN can give a metal moments that are too large, or that the real one lacks, and can choose the wrong order."], "values": {"sites": {"Sn": {"isomer_shift_mm_per_s": 1.89, "quadrupole_splitting_mm_per_s": -1.27, "Vzz_1e21_V_per_m2": 15.3, "asymmetry": 0.17, "Vzz_axis": "towards a neighbouring Sn", "contact_hyperfine_field_T": null}}}, "structure": {"cell": {"a": 16.663, "b": 8.536, "c": 8.574}, "sites": [["La", "4a", 0, 0, 0], ["La", "16g", 0.137, 0.1816, 0.3259], ["In", "8d", 0.2096, 0, 0], ["Sn", "8f", 0, 0.1213, 0.6243]], "relaxed_in": "r²SCAN", "starting_structure": "a calculated one from the Alexandria database"}, "ground_state": {"method": "r²SCAN", "program": "dft", "energy_above_hull_meV_per_atom": 73, "magnetic_order": "ferromagnetic"}, "notes_on_the_results": {"notes": ["At Sn the calculation gives a contact hyperfine field of −2.5 T, counted as positive along the crystal's net spin moment.", "By Löwdin's projections, Sn's valence shell holds 1.37 s and 3.07 p electrons, of which the p orbital along the axis of Vzz holds 0.87 electrons, and the two across it 1.10 each on average. These counts move charge from anions to cations, so they compare only between sites with like neighbours, and to about 0.03 electron. In our tests such counts followed large changes of a gradient, but not always those of about 10%. In a few test crystals an s electron was worth about +3.6 mm/s of shift, and a p electron −0.4."]}, "run_times": {"this_property": ["r²SCAN single point with electric field gradients, 2 runs (18 atoms, spin-polarised): 2.0 min (144 k-points) and 2.8 min (320 k-points) on 16 vCPUs (Intel Xeon).", "r²SCAN single point (18 atoms, 144 k-points, spin-polarised): 75 s on 16 vCPUs (AMD EPYC).", "Together these used 98 vCPU-minutes."]}}